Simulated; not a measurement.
{"formula": "AgCu2SnF8", "space_group": "C2/m", "property": "dielectric response", "method": {"name": "PBEsol+U (U = 7 eV on Cu) perturbation theory, at 0 K", "program": "dft", "known_error": "In our tests of PBEsol on magnetic insulators, nearly all with a U, the electronic permittivity was typically 17% above the measured one (17 crystals, whose mean errors ran from 5 to 40%), and the static one typically 15% off, mostly too high, and at worst by about 43% (19, many measured at room temperature)."}, "notes": ["HSE06, or a U, can also open a gap in a crystal that is really a metal, and an insulator's response then doesn't apply to it.", "The remaining notes are on the crystal's structure and ground state.", "Without a U, r²SCAN can turn an insulating oxide or halide with moments into a metal.", "r²SCAN can give a metal moments that are too large, or that the real one lacks, and can choose the wrong order."], "caution": "Some of these results are doubtful; see the notes after them.", "structure": {"cell": {"a": 7.096, "b": 6.8, "c": 7.127, "beta": 100.57}, "sites": [["Ag", "2a", 0, 0, 0], ["Cu", "4i", 0.4779, 0, 0.7753], ["Sn", "2c", 0, 0, 0.5], ["F", "4i", 0.2853, 0, 0.5341], ["F", "4i", 0.3205, 0, 0.005], ["F", "8j", 0.0176, 0.2029, 0.7016]], "relaxed_in": "r²SCAN", "starting_structure": "a calculated one from the Alexandria database"}, "values": {"static_permittivity": null, "electronic_permittivity": null, "ionic_permittivity": null, "refractive_index": null, "principal_refractive_indices": null, "birefringence": null, "reflectance_below_the_gap": null, "electronic_polarisability_Å3_per_formula_unit": null, "static_permittivity_tensor": null, "electronic_permittivity_tensor": null, "born_charges_e": null, "infrared_active_frequencies_cm-1": null, "permittivity_that_each_adds": null, "other_optical_frequencies_cm-1": null, "highest_polar_longitudinal_frequency_cm-1": null}, "ground_state": {"method": "r²SCAN", "program": "dft", "energy_above_hull_meV_per_atom": 91, "magnetic_order": "ferromagnetic"}, "notes_on_the_results": {"notes": ["No permittivity is given. In r²SCAN the gap is under 0.3 eV, so the crystal was relaxed again in PBEsol+U, with a U of 7 eV on Cu. These results are for that crystal, and the structure that is given is the one from which it began. The new cell is 0.2% smaller. In PBEsol+U the crystal has no gap, so it screens a steady field completely.", "The crystal has no gap in r²SCAN, and a separate run found one of 0.16 eV in HSE06. That gap is without spin–orbit coupling, which could narrow or close it.", "The remaining notes are on the crystal's structure and ground state.", "The ground state's Fermi level lies about 0.3 eV above a gap of about 0.6 eV, with 1 electron between them for every 12 atoms."]}, "run_times": {"this_property": ["PBEsol+U single point, 4 runs (12 atoms, spin-polarised): from 6 s (30 k-points, light settings) to 11 s (64 k-points) on 4 vCPUs (Intel Xeon), summing to 34 s.", "PBEsol+U single point (12 atoms, 605 k-points, spin-polarised): 18 s on 16 vCPUs (AMD EPYC).", "PBEsol+U search for the lowest filling of the orbitals, 2 runs (12 atoms, spin-polarised, light settings): 8 s (18 k-points) and 25 s (16 k-points) on 4 vCPUs (Intel Xeon).", "PBEsol+U relaxation (12 atoms, 256 k-points, spin-polarised, 8 steps): 27 s on 16 vCPUs (AMD EPYC).", "PBEsol+U single point with band energies, 2 runs (12 atoms, 605 k-points, spin-polarised): 16 s (bands at 27 k-points) and 28 s (bands at 356 k-points) on 16 vCPUs (AMD EPYC).", "Together these used 28 vCPU-minutes."]}}